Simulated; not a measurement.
{"formula": "Pt", "space_group": "Fm-3m", "property": "sound speeds, the Debye temperature, and rough estimates of the thermal conductivity", "method": {"name": "Christoffel's equation for sound, starting from the crystal as relaxed in BLYP", "program": "dft", "run_in": "BLYP", "by_quantity": ["Debye temperature, longitudinal speed of sound, transverse speed of sound: BLYP, from the elastic constants"], "in_general": "The elastic constants, from strained cells in the ground state's own method, give the speeds and the Debye temperature. Cahill's model gives the conductivity of a glass, and Slack's formula a rough one for the crystal, with no scattering calculated and the anharmonicity guessed from Poisson's ratio. In our test on 51 measured crystals, with r²SCAN's elastic constants, Slack's was typically off by a factor of 2.6, either way. The ground state's own program gives the stresses. Our own scripts fit the elastic constants to them, and apply the published formulas."}, "values": {"longitudinal_sound_speed_of_a_polycrystal_in_km/s": 3.51, "shear_sound_speed_of_a_polycrystal_in_km/s": 1.25, "Debye_mean_of_the_sound_speeds_in_km/s": 1.41, "highest_sound_speed_in_any_direction_in_km/s": 3.52, "lowest_sound_speed_in_any_direction_in_km/s": 1.21, "acoustic_impedance_of_a_polycrystal_in_MRayl": 68.3, "Debye_temperature_from_the_elastic_constants_in_K": 165, "least_lattice_thermal_conductivity_at_300_K_by_Cahill's_model_in_W/(m_K)": 0.49, "lattice_thermal_conductivity_at_300_K_by_Slack's_formula_in_W/(m_K)": null}, "structure": {"cell": {"a": 4.052}, "sites": [["Pt", "4a", 0, 0, 0]], "relaxed_in": "BLYP", "starting_structure": "a measured one from the Crystallography Open Database"}, "notes_on_the_results": {"notes": ["Sound, from the elastic constants by the DFT code's BLYP: in a polycrystal 3.51 km/s lengthwise and 1.25 in shear, from a bulk modulus of 199 GPa, a shear modulus of 30.2 GPa and a density of 19.48 g/cm³. Its acoustic impedance is 68.3 MRayl.", "The three waves' speeds in km/s are 3.49, 1.27 and 1.27 along a. Over all directions they range from 1.21 to 3.52.", "Debye temperature: 165 K, from a mean speed of 1.41 km/s, which is over the single crystal's directions and weights the slowest waves most.", "Cahill's model gives 0.49 W/(m K) at 300 K for the conductivity that its lattice would have as a glass, which is roughly the least that it could have.", "In BLYP it is a metal, whose electrons carry and scatter heat, so Slack's estimate is left out."]}, "run_times": {"this_calculation": ["BLYP relaxation in a fixed cell for the elastic constants, 2 runs (1 atom, 28×28×28 k-mesh, 1 step): 6 to 10 s each on 4 vCPUs."]}}